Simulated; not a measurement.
{"formula": "MgHgCd2Se4", "space_group": "I-42m", "property": "surface energy and band edges", "of": {"face": "(1 1 0)", "terminations": ["MgHgSe2, with Cd2Se2 at 2.14 Å beneath it as cut", "Cd2Se2, with MgHgSe2 at 2.14 Å beneath it as cut"]}, "method": {"name": "r²SCAN+rVV10 on a slab, with HSE06 for the band edges that are marked so", "program": "dft", "known_error": "In our tests on ten faces, ionisation energies were on average 0.4 eV off in HSE06 and 0.8 in r²SCAN, and up to 1.1 and 1.7 too low (MgO), and seven faces' affinities 0.3 and 0.4 eV off on average, and up to 0.9 and 1.2; the surface energy is untested."}, "notes": ["The cut breaks 3.8 Cd–Se (2.64 Å), 1.9 Hg–Se (2.67 Å) and 1.9 Mg–Se (2.56 Å) bonds per nm², for the two new faces together.", "The slab's two sides differ, so its energy and stress are their means, and any pair of numbers is in the order of the terminations.", "The slab is bare and stoichiometric. A learned potential (PET-OMat) chose its cut and starting positions, from which r²SCAN+rVV10 relaxed it, with its middle held. A reconstruction may have been missed.", "The remaining notes are on the crystal's structure and ground state.", "Without spin–orbit coupling, a narrow gap in r²SCAN+rVV10 of a compound of Sb, Te, Hg or Tl can be too wide as well as too narrow.", "With spin–orbit coupling a gap in r²SCAN+rVV10 is usually too narrow, so it needn't be nearer the real one than the gap without."], "values": {"mean_surface_energy_J_per_m2": 0.47, "ionisation_energy_eV": [6.04, 6.04], "electron_affinity_eV": [4.92, 4.93], "ionisation_energy_hse06_eV": [6.33, 6.32], "electron_affinity_hse06_eV": [4.72, 4.72], "mean_tensile_surface_stress_averaged_over_directions_N_per_m": 0.3, "outer_atoms_move_out_from_slab_middle_A": [{"Mg": -0.5, "Hg": -0.52, "Se": 0.2}, {"Se": 0.2, "Cd": -0.53}]}, "structure": {"cell": {"a": 6.058, "c": 12.167}, "sites": [["Mg", "2a", 0, 0, 0], ["Hg", "2b", 0, 0, 0.5], ["Cd", "4d", 0, 0.5, 0.25], ["Se", "8i", 0.2424, 0.2424, 0.1233]], "relaxed_in": "r²SCAN+rVV10", "starting_structure": "a calculated one from the Alexandria database", "slab": {"atoms": 40, "thickness_A": 21.4, "surface_cell": {"a": 7.44, "b": 7.44, "gamma": 109.7}}}, "ground_state": {"method": "r²SCAN+rVV10", "program": "dft", "energy_above_hull_meV_per_atom": 18, "magnetic_order": "none"}, "notes_on_the_results": {"notes": ["The values leave out spin–orbit coupling, which takes the crystal's gap from 1.11 to 1.01 eV, and can move both band edges."]}, "run_times": {"this_property": ["The learned potential PET-OMat, first guess at the structure, which DFT may not use (8 atoms): 13 s on 4 vCPUs (AMD EPYC).", "The learned potential PET-OMat, screening and relaxations of candidate slabs, 4 runs (at most 128 atoms): from 36 s (1 face) to 5.7 min (13 faces) on 16 vCPUs, summing to 8.4 min.", "r²SCAN+rVV10 single point, 9 runs: from 6 s (8 atoms, 4×4×4 k-mesh) to 3.1 min (48 atoms, 15 k-points, cell with vacuum) on 4 vCPUs, summing to 10 min.", "r²SCAN+rVV10 single point, 4 runs (cell with vacuum): from 31 s (40 atoms, 9 k-points) to 2.0 min (64 atoms, 15 k-points) on 16 vCPUs, summing to 4.3 min.", "r²SCAN+rVV10 relaxation in a fixed cell, 2 runs (9 k-points, cell with vacuum): 89 s (24 atoms, 4 steps) and 2.0 min (40 atoms, 5 steps) on 4 vCPUs (Intel Xeon 6975P-C).", "r²SCAN+rVV10 relaxation in a fixed cell, 4 runs (cell with vacuum): from 16 s (32 atoms, 9 k-points, 2 steps) to 3.2 min (64 atoms, 8 k-points, 6 steps) on 16 vCPUs (AMD EPYC), summing to 5.4 min.", "r²SCAN+rVV10 single point with band energies, 3 runs: from 6 s (8 atoms, 32 k-points, bands at 1 k-point) to 1.9 min (40 atoms, 9 k-points, bands at 13 k-points, cell with vacuum) on 4 vCPUs, summing to 2.2 min.", "r²SCAN+rVV10 single point with band energies, 2 runs (cell with vacuum): 51 s (32 atoms, 16 k-points, bands at 16 k-points) and 4.1 min (64 atoms, 15 k-points, bands at 14 k-points) on 16 vCPUs (AMD EPYC).", "HSE06 single point (8 atoms, 75 k-points): 27 s on 16 vCPUs (AMD EPYC).", "HSE06 single point, 2 runs (24 atoms, 4 k-points, cell with vacuum): 4.7 to 8.3 min each on 16 vCPUs (AMD EPYC).", "HSE06 single point (48 atoms, 6 k-points, cell with vacuum): 3.6 h on 32 vCPUs (AMD EPYC).", "Together these used 126 vCPU-hours.", "These runs were for 3 cuts of its faces together."]}}